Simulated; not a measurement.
{"formula": "SrNiN", "space_group": "P4/mmm", "property": "electric field gradients and quadrupole couplings", "method": {"name": "r²SCAN", "program": "our DFT code", "known_error": "In our tests on 74 crystals, none a known magnet or with a U, 83 quadrupole couplings lay typically 10% from the measured ones, but small ones can be far off, and in four salts with nearly degenerate d orbitals Fe's Mössbauer splittings were mostly 1.6 to 3 times too large."}, "notes": ["The gradients are for atoms at rest. Vzz is the tensor's principal value of largest size. A coupling is the size of eQVzz/h, for the isotope's tabulated quadrupole moment Q (Stone, IAEA, INDC(NDS)-0833, 2021).", "The gradient at Ni is less sure than the known error says. In our repeats of gradients over 0.3 × 10²¹ V/m² that passed our other checks, our DFT code's and VASP's sizes differed by over a quarter at 17 of 48 sites of Ni and 12 of 44 of Ir, against 4% of all others."], "caution": "Some of these results are doubtful; see the notes after them.", "values": {"sites": {"Sr": {"Vzz_1e21_V_per_m2": 15.6, "asymmetry": 0.0, "isotope": "87Sr", "quadrupole_coupling_size_MHz": 115, "highest_NQR_line_MHz": 19.2}, "Ni": {"Vzz_1e21_V_per_m2": -2.52, "asymmetry": 0.0, "isotope": "61Ni", "quadrupole_coupling_size_MHz": 9.87, "highest_NQR_line_MHz": 4.94}, "N": {"Vzz_1e21_V_per_m2": -2.47, "asymmetry": 0.0, "Vzz_axis": "along c (towards a neighbouring Ni)", "isotope": "14N", "quadrupole_coupling_size_MHz": 1.22, "highest_NQR_line_MHz": 0.914}}}, "structure": {"cell": {"a": 3.823, "c": 3.512}, "sites": [["Sr", "1a", 0, 0, 0], ["Ni", "1d", 0.5, 0.5, 0.5], ["N", "1c", 0.5, 0.5, 0]], "relaxed_in": "r²SCAN", "starting_structure": "a calculated one from the Alexandria database"}, "ground_state": {"method": "r²SCAN", "program": "our DFT code", "energy_above_hull_meV_per_atom": null, "magnetic_order": "antiferromagnetic"}, "notes_on_the_results": {"notes": ["By Löwdin's projections, N's p orbital along the axis of Vzz holds 1.47 electrons, and the two across it 1.40 each on average. These counts move charge from anions to cations, so they compare only between sites with like neighbours, and to about 0.03 electron. In our tests an imbalance of under 0.2 electron followed the gradient poorly.", "At Sr and Ni, a coarser mesh of k-points may change the gradient by up to a quarter, or by 0.04 × 10²¹ V/m² where it is small.", "The gradients are those of the magnetic state, whose order, uneven filling of the orbitals or slight distortion can give a site a gradient or an asymmetry that the structure's symmetry forbids. Where it makes a site's atoms differ, the largest is given. Vzz runs from −2.47 to −2.16 at N and from +14.7 to +15.6 at Sr. An NQR line leaves out the hyperfine field of that order, which would split it.", "The remaining notes are on the crystal's structure and ground state.", "Only some starts reach its moments, and DFT often gives such a metal moments that the real one lacks, so this one's may not be real.", "The ground state's bands, in r²SCAN, touch or overlap only slightly, and that functional can close a real gap.", "Along its straight Ni–N chains the spins run two up and two down, with 0.42 μB within each Ni atom's sphere.", "Its energy above the hull isn't given, since the listed energies of the other structures of this formula come from searches without this order's period of four Ni atoms."]}, "run_times": {"this_property": ["Our DFT code, r²SCAN single point with electric field gradients, 2 runs (12 atoms, spin-polarised): 51 s (512 k-points) and 57 s (864 k-points) on 4 vCPUs (Intel Xeon).", "Our DFT code, r²SCAN single point (12 atoms, 512 k-points, spin-polarised): 84 s on 4 vCPUs (Intel Xeon).", "Together these used 13 vCPU-minutes."]}}